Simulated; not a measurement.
{"formula": "Y2AgIn8", "space_group": "P4/mmm", "property": "electric field gradients and quadrupole couplings", "method": {"name": "r²SCAN", "program": "dft", "known_error": "In our tests on 74 crystals, 83 quadrupole couplings of various elements lay typically 10% from the measured ones, and within 25% four times in five, though small ones can be far off."}, "notes": ["The gradients are for atoms at rest. Vzz is the tensor's principal value of largest size. A coupling is the size of eQVzz/h, for the isotope's tabulated quadrupole moment Q (Stone, IAEA, INDC(NDS)-0833, 2021). A site's number counts its element's sites in the structure's order.", "Spin–orbit coupling is left out, which can move the gradients at and beside In. In our tests it moved some heavy elements' by next to nothing, and Bi's in Bi₂Se₃ by over half."], "caution": "Some of these results are doubtful; see the notes after them.", "values": {"sites": {"Y": {"Vzz_1e21_V_per_m2": -0.9, "asymmetry": 0.0}, "Ag": {"Vzz_1e21_V_per_m2": 0.97, "asymmetry": 0.0}, "In1": {"Vzz_1e21_V_per_m2": 13.7, "asymmetry": 0.12, "Vzz_axis": "at right angles to c", "isotope": "115In", "quadrupole_coupling_size_MHz": 255, "highest_NQR_line_MHz": 42.5}, "In2": {"Vzz_1e21_V_per_m2": 9.41, "asymmetry": 0.0, "Vzz_axis": "along c", "isotope": "115In", "quadrupole_coupling_size_MHz": 176, "highest_NQR_line_MHz": 29.3}, "In3": {"Vzz_1e21_V_per_m2": 12.0, "asymmetry": 0.12, "Vzz_axis": "at right angles to c", "isotope": "115In", "quadrupole_coupling_size_MHz": 224, "highest_NQR_line_MHz": 37.3}}}, "structure": {"cell": {"a": 4.749, "c": 11.987}, "sites": [["Y", "2g", 0, 0, 0.3154], ["Ag", "1a", 0, 0, 0], ["In", "2e", 0, 0.5, 0.5], ["In", "2h", 0.5, 0.5, 0.3103], ["In", "4i", 0, 0.5, 0.1307]], "relaxed_in": "r²SCAN", "starting_structure": "a calculated one from the Alexandria database"}, "ground_state": {"method": "r²SCAN", "program": "dft", "energy_above_hull_meV_per_atom": 24, "magnetic_order": "none"}, "notes_on_the_results": {"notes": ["By Löwdin's projections, In1's p orbital along the axis of Vzz holds 0.54 electrons, and the two across it 0.73 each on average; In2's p orbital along the axis of Vzz holds 0.59 electrons, and the two across it 0.73 each on average; In3's p orbital along the axis of Vzz holds 0.55 electrons, and the two across it 0.75 each on average. These counts move charge from anions to cations, so they compare only between sites with like neighbours, and to about 0.03 electron. In our tests such counts followed large changes of a gradient, but not always those of about 10%.", "At Y and Ag, a coarser mesh of k-points may change the gradient by up to a quarter, or by 0.04 × 10²¹ V/m² where it is small."]}, "run_times": {"this_property": ["r²SCAN single point with electric field gradients (11 atoms, 726 k-points): 11 s on 16 vCPUs (AMD EPYC).", "r²SCAN single point with electric field gradients (11 atoms, 384 k-points): 20 s on 4 vCPUs (AMD EPYC).", "r²SCAN single point (11 atoms, 324 k-points): 28 s on 4 vCPUs (AMD EPYC).", "Together these used 6.1 vCPU-minutes."]}}